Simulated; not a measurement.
{"formula": "Ba8Ag2P", "space_group": "C2/m", "property": "magnetic ground state among collinear orders", "method": {"name": "r²SCAN", "program": "dft", "known_error": "On metals with no moment on V to Ni or in an f shell in our tests, it told rightly whether a magnet has a net moment or is an antiferromagnet in 4 of 7, gave moments to 7 of 18 that have no magnetic order, and made weak magnets' moments several times too large. Its competing phases and elements may have used any of our builds. Put on one zero, their energies agreed within 0.13 meV per atom in nine of ten, but about one magnetic run in fifty ended in another state."}, "notes": ["The moments are spins alone, and a site's is that within a sphere whose radius is about 0.4 of its atom's shortest bond.", "A label such as Ba2 counts that element's sites, in the structure's order.", "r²SCAN can give a metal moments that are too large, or that the real one lacks, and can choose the wrong order."], "caution": "Some of these results are doubtful; see the notes after them.", "structure": {"cell": {"a": 21.832, "b": 4.458, "c": 11.767, "beta": 93.14}, "sites": [["Ba", "4i", 0.0976, 0, 0.5437], ["Ba", "4i", 0.1448, 0, 0.9681], ["Ba", "4i", 0.2709, 0, 0.6923], ["Ba", "4i", 0.4842, 0, 0.8115], ["Ag", "4i", 0.3468, 0, 0.2553], ["P", "2a", 0, 0, 0]], "relaxed_in": "r²SCAN", "starting_structure": "a calculated one from the Alexandria database"}, "values": {"magnetic_order": "antiferromagnetic", "kind_of_order_is_decided_in_this_method": true, "net_moment_μB_per_formula_unit": 0.0, "site_moments_μB": {"Ba2": [0.06, -0.06], "Ba3": [0.06, -0.06], "Ag": [0.08, -0.08]}, "list_of_orders": [{"order": "parallel spins with another filling of the orbitals", "energy_meV_per_magnetic_atom": -17.4}, {"order": "parallel spins", "energy_meV_per_magnetic_atom": 0}, {"order": "no moments", "energy_meV_per_magnetic_atom": 99}]}, "ground_state": {"method": "r²SCAN", "program": "dft", "energy_above_hull_meV_per_atom": 26}, "notes_on_the_results": {"notes": ["By their coarse meshes of k-points, the list's energies can be several meV off.", "Spins are parallel out to 4.46 Å, and opposed in all of the Ag–Ag pairs at 7.49 Å and in all at 7.66 Å. The spins form alternating (001) layers, 5.8 to 6.0 Å apart.", "This is the lowest state found from seven collinear starts. The list's distances and energies, per Ag, are from rougher runs with fewer k-points, on the structure relaxed from parallel spins. With the two compared states relaxed and with the full k-points, this state lies 14.8 meV per Ag below the state that is the list's zero. Most of the moment lies outside the spheres of the atoms that count as magnetic, so these energies aren't couplings between those atoms' spins."]}}